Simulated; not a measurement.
{"what": "Modifying a surface, as before an etch: added HCl, on a rearranged form of amorphous SiO₂ with OH", "coverage": "1 HCl molecule in the cell, which is 0.7 per nm²", "series": "The coverage changes, through 1, 2, 4, 6 and 8 in the cell.", "method": "Plane-wave PAW DFT in our DFT code, with a smooth cutoff centred on 570 eV, a Γ-centred 2×2 mesh, a dipole correction, and Gaussian smearing of 0.02 eV, extrapolated to zero. Slabs and gases were relaxed in r²SCAN+rVV10. RPBE, rev-vdW-DF2 and HSE06 are single points on the r²SCAN+rVV10 structures and lattice, and of those only rev-vdW-DF2 has dispersion. The cell keeps the untreated lattice, so a modified layer can be strained. Energies have no zero-point, thermal or spin–orbit terms, and none is a barrier. Each slab's energy had a search for lower electronic states, spin-polarised ones included (a lighter one in HSE06). Each gas is the lowest of a few shapes, in each functional's own lowest spin, which needn't be the measured ground state.", "starting_surface": "H₁₂O₆₀Si₂₉, over 145.1 Å². The slab was cut from a glass that the learned potential PET-MAD-S 1.6 quenched from the melt, and that r²SCAN+rVV10 relaxed to zero stress. Its lower part is held, and the cut bonds there are capped with H or OH. That potential chose which silanols to condense, and annealed the top, and r²SCAN+rVV10 then chose among several forms. This is one patch of 1.5 nm² of one glass, whose sites differ from each other and from other patches'. It has strained small rings, and hollows about 5 Å deep. All that, and any count in its name, describes the surface as it was first made. A further search with nothing added, on learned potentials and then in DFT, found a rearranged form, which is the start here. Its energy against the first, in eV a cell, is -1.62 in r²SCAN+rVV10, -2.00 in RPBE and -1.62 in rev-vdW-DF2. Back bonds broken: 3 Si–O. New ones: 2 Si–O. Atoms other than H, N, O, S and halogens that lie over 1.2 Å from the first places that they best match: 4 Si (up to 2.2 Å). Its top, from which heights count, lies 0.6 Å above the first form's. A real surface needn't have this form.", "search": "Basin hopping with short anneals, on the learned potentials PET-MAD-XS and PET-MAD-S (1.6), which have no spin, tried 3,360 structures, with the added atoms on the surface, in its bonds and beneath it. The lowest from a search that began on the surface as it was first made was a start and a candidate too. The lowest structures with other added elements were also tried here, first on a learned potential. The structure shown was missed by this coverage's own search, and made from the lowest with another element in the added one's place. The surface's own atoms could move, but none was added or lost. A structure didn't count if a molecule had come off (but for a hydride that hydrogen bonds hold), if two like added atoms had bonded, if one lay among the held atoms, or if it stood over 6 Å above the starting top. DFT calculated 18 of them and relaxed 17, with PET-MAD-S choosing the optimiser's steps. The lowest in this cell needn't be the real surface's form, nor one that it can reach.", "known_errors": "This surface's values haven't been checked against measurements. On elemental metals, r²SCAN+rVV10 overbound 14 measured adatoms by a mean 12% of their bonds (0.41 eV), and RPBE erred by 5%. Against nine measured enthalpies of reactions among main-group gases, the bare electronic energies were off by a mean 2% (0.16 eV) in r²SCAN+rVV10, 8% in RPBE, 5% in rev-vdW-DF2 and 2% in HSE06. Against four of tungsten's fluorides, which also lack spin–orbit coupling, r²SCAN+rVV10 overbound by a mean 7% (0.9 eV). Removal energies haven't been checked against measurements, and aren't etch rates. They can jump by several eV between coverages, with how well the hole heals. Of about 1,600 whose remaining atoms another calculation also reached, a fifth were over 10% lower with the rest in its lowest known form. RPBE's removal energies can be far below the others'. In one test each on Si, TiN and HfO₂, relaxing the slabs in RPBE at its own volume raised them by 1, 5 and 19% (up to 0.65 eV), which closed under a fifth of that difference. A second search, twice as hard and from another seed, ended over 0.05 eV a cell above or below the first in 3 of 78 plain overlayers, and in 33 of 76 rebuilt layers. Those 33 differed by a median 3% of the mean reaction energy (0.04 eV), and four by over 10%. On the same structures and one k-point, VASP differed from our DFT code by a mean 0.7% in both 173 reaction energies (0.01 eV) and 100 removal energies (0.03 eV). Lower structures can still have been missed. A rebuilt layer's shift of levels depends on the structure that its search ended in, which all the methods share. In 76 such layers a second search moved it by a mean 22% (0.24 eV) in r²SCAN+rVV10, and by up to 2 eV, with a change of sign. It moved 78 plain overlayers' shifts by a mean 4%, and seven of those by 0.05 to 0.5 eV.", "lowest_structure_in_r²SCAN+rVV10": "Back bonds broken in the cell: 2. Added atoms that lie beneath a neighbour, other than H on N, O or a halogen: 0. Atoms other than H, N, O, S and halogens that lie over 1.2 Å from the starting places that they best match: 1 Si (up to 2.2 Å). Still whole: 0 of the 1 HCl. New bonds to the starting surface's terminal groups aren't counted, though those can take part.", "reaction_energies_eV (negative is downhill)": [{"reaction": "HCl(g) → HCl(surface, split or whole)", "mean_from_the_starting_surface": {"r²SCAN+rVV10": -0.67, "RPBE": -0.39, "rev-vdW-DF2": -0.62, "HSE06": -0.53}, "methods_on_its_sign": "they agree"}], "taking_off_an_atom": {"about": "The energy to take one atom of the surface into the gas, alone or with ligands from within 5 Å. PET-MAD-S ranked up to 12 unlike atoms that have enough within that reach, mostly with only their own and the nearest others, and DFT relaxed what the easiest of those left behind. That had no further search, so each value is an upper bound on its reaction's energy in this cell. A lone atom was taken from a modified site. Bonds and moves are net changes, since a like atom can drop into the hole. Only these products were tried.", "from_this_surface": [{"leaves_as": "H₂O(g)", "its_unpaired_electrons_in_r²SCAN+rVV10": 0, "energy_eV": {"r²SCAN+rVV10": 1.02, "RPBE": 0.79, "rev-vdW-DF2": 0.99, "HSE06": 0.89}, "methods_on_the_sign": "they agree", "bonds_cut": {"Si–O": 1, "O–H": 1}, "net_bonds_gained_by_the_rest": {"Si–O": 1}, "its_ligands": "It had 1 of its 2 ligands, and took 1 from other atoms.", "atoms_tried": 12, "largest_move_of_the_rest_Å": 1.25, "with_the_rest_in_its_lowest_known_form": {"about": "Another calculation reached a lower structure of the remaining atoms, by taking H₂O off the surface with added HCl (1 in the cell), in another structure of that surface. Getting there from this one may take several hops, which weren't calculated.", "energy_eV": {"r²SCAN+rVV10": 0.87, "RPBE": 0.51, "rev-vdW-DF2": 0.8, "HSE06": 0.71}}}]}, "the_modified_layer": {"about": "All in r²SCAN+rVV10, as means over each group. For the surface's own atoms, two numbers are the values before and after the modification. Bonds are judged by distance. A back bond joins two of the starting surface's atoms, other than H and terminal groups, and counts as broken once it's 25% longer or another atom has gone into it. ICOHP (more negative for a stronger covalent bond, and not a bond energy) and the bond order ICOBI come from our DFT code's own, still provisional projection, and compare only between bonds of the same elements. Bader's charges are left out where their basins are in doubt. Löwdin's depend on the projection, and show only trends.", "added_atoms": [{"atoms": "1 Cl, bonded to 1 Si", "height_over_those_Å": 1.41, "Bader_charge_e": -0.8, "Löwdin_charge_e": -0.27, "Cl–Si": {"length_Å": 2.044, "ICOHP_eV": -7.88, "ICOBI": 0.87}}, {"atoms": "1 H, bonded to 1 O", "height_over_those_Å": 0.04, "Bader_charge_e": 0.64, "Löwdin_charge_e": 0.43, "H–O": {"length_Å": 0.973, "ICOHP_eV": -9.27, "ICOBI": 0.75}}], "lowest_and_highest_added_atom_over_the_starting_top_Å": [-1.39, -1.18], "mean_distance_to_the_nearest_like_added_atom_Å": {"H": 12.04, "Cl": 12.04}, "the_surface's_atoms": [{"atoms": "1 O, bonded to 1 H of the added atoms", "rise_Å": 0.7, "Bader_charge_e": [-1.69, -1.46], "change_of_Löwdin_charge_e": 0.08, "back_bonds_an_atom": {"before": 2.0, "kept": 1.0, "broken": 1.0}, "kept_back_bonds": {"to": "Si", "length_Å": [1.637, 1.629], "ICOHP_eV": [-8.69, -8.96], "ICOBI": [0.727, 0.773]}}, {"atoms": "1 Si, bonded to 1 Cl of the added atoms", "rise_Å": -0.28, "Bader_charge_e": [3.35, 3.29], "change_of_Löwdin_charge_e": -0.16, "back_bonds_an_atom": {"before": 3.0, "kept": 1.0, "broken": 2.0}, "kept_back_bonds": {"to": "O", "length_Å": [1.655, 1.631], "ICOHP_eV": [-8.39, -8.53], "ICOBI": [0.702, 0.717]}}], "broken_back_bonds_in_the_cell": 2}, "levels_eV": {"about": "The edges are the highest filled and lowest empty levels on the mesh, from the vacuum over the top face. The whole slab's are often states of its untreated back, so the upper half's take only levels with a third or more of their weight above about the starting slab's middle, and can jump by 1 eV or more as a level crosses that share. They are a thin slab's, which may be surface states, and aren't the bulk's ionisation energy or electron affinity.", "edges": {"r²SCAN+rVV10": {"before": {"whole_slab": [-8.07, -1.61], "upper_half": [-8.07, -1.61]}, "after": {"whole_slab": [-8.13, -1.97], "upper_half": [-8.13, -1.97]}}, "HSE06": {"before": {"whole_slab": [-9.01, -1.45], "upper_half": [-9.01, -1.45]}, "after": {"whole_slab": [-8.92, -1.77], "upper_half": [-8.92, -1.77]}}}, "rise_of_the_vacuum_level_over_the_held_atoms'_potential": {"r²SCAN+rVV10": 0.35, "RPBE": 0.34, "rev-vdW-DF2": 0.34, "HSE06": 0.35}}, "other_structures": {"others_that_r²SCAN+rVV10_relaxed_to_within_0.01_to_0.2_eV_a_cell": 3, "some_with_other_sites_or_bonds (which needn't be the next lowest)": [{"r²SCAN+rVV10_energy_above_this_one_eV_a_cell": 0.18, "added_atoms": "1 Cl bonded to 1 Si; 1 H bonded to 1 O. Broken bonds of the surface's own: 1."}, {"r²SCAN+rVV10_energy_above_this_one_eV_a_cell": 0.18, "added_atoms": "1 Cl bonded to 1 H; 1 H bonded to 1 Cl. Broken bonds of the surface's own: 0."}]}, "structure": {"about": "Relaxed in r²SCAN+rVV10, in Cartesian Å, and without its 65 deepest atoms.", "cell": [[12.048, 0.0, 0.0], [-0.184, 12.041, 0.0], [0.0, 0.0, 30.0]], "added": ["Cl 11.70 1.21 11.97", "H 7.73 3.42 11.76"], "others": ["H 2.65 5.87 13.11", "O 2.75 6.78 12.83", "H 5.00 7.86 12.22", "O 7.17 2.63 11.72", "O 0.43 7.49 11.58", "O 7.50 6.51 11.54", "H 8.30 1.27 11.48", "Si 2.04 7.30 11.47", "O 5.31 8.26 11.40", "H 6.87 7.21 11.30", "O 8.85 0.52 11.18", "O 9.20 4.66 11.16", "O 2.72 8.73 11.14", "O 4.80 3.66 11.09", "O 4.44 10.73 10.78", "O 9.94 7.25 10.76", "H 9.89 4.18 10.69", "Si 8.75 6.13 10.62", "Si 5.98 2.66 10.61", "Si 4.19 9.14 10.60", "Si 10.31 0.70 10.56", "H 4.25 4.10 10.44", "O 5.47 1.14 10.44", "Si 11.45 7.55 10.31", "O 2.32 6.23 10.25", "O 10.53 11.33 9.91", "Si 4.63 11.91 9.69", "O 11.66 8.99 9.62", "O 10.41 1.90 9.45", "O 11.91 6.34 9.30", "O 6.57 3.18 9.18", "O 3.37 0.29 9.11", "O 8.36 6.00 9.04", "O 4.28 8.85 9.01", "Si 11.46 10.44 8.94", "Si 1.40 5.96 8.93"]}, "beyond_DFT": {"method": "The RPA is exact exchange and the random-phase approximation's correlation on PBEsol's orbitals, in our DFT code, as single points without spin on the r²SCAN+rVV10 structures, and rSE adds renormalised single excitations. The slabs have one shifted k-point, or 2×2 where that needed a large correction, and 10 Å or more of vacuum, and the response a cutoff of 200 eV, with our DFT code's own corrections for the mesh and that cutoff. A 2×2 mesh moved three such energies by at most 2%, and six with large corrections by 1 to 22% (about 0.02 eV at most). 400 eV moved three on Si(100) by about 1%. These values haven't been checked against measurements.", "k_mesh": "1×1", "reaction": "HCl(g) → HCl(surface, split or whole)", "mean_from_the_starting_surface_eV": {"RPA": -0.53, "RPA+rSE": -0.56}}, "run_times": ["r²SCAN+rVV10 relaxation of the starting surface in our DFT code, with other functionals' single points, 2 runs (101 atoms): 621 to 780 s each on 16 vCPUs (AMD EPYC).", "r²SCAN+rVV10 relaxations of a gas in our DFT code, with other functionals' single points, 2 runs (2 to 3 atoms): 291 to 800 s each on 8 vCPUs (AMD EPYC).", "relaxations with the treatment undone, on the learned potential PET-MAD-S (1.6): 28 s on 16 vCPUs (Intel Xeon 6975P-C).", "HSE06 single points in our DFT code, from r²SCAN+rVV10's states (101 atoms): 789 s on 32 vCPUs (Intel Xeon).", "basin hopping on the learned potentials PET-MAD-XS and PET-MAD-S (1.6), 2 runs (103 atoms): 828 to 1,588 s each on 16 vCPUs (AMD EPYC, Intel Xeon).", "r²SCAN+rVV10 relaxations of a coverage's candidates in our DFT code, with other functionals' single points, 2 runs (103 atoms): 638 to 3,709 s each on 16 vCPUs (Intel Xeon 6975P-C).", "relaxations with a learned potential, and not DFT (103 atoms): 1 s on one shared H100.", "r²SCAN+rVV10 relaxations of the surfaces that products leave behind, in our DFT code, with other functionals' single points (100 atoms): 703 s on 16 vCPUs (Intel Xeon 6975P-C).", "HSE06 single points in our DFT code, from r²SCAN+rVV10's states (103 atoms): 51 s on one H100.", "the RPA on PBEsol's orbitals, in our DFT code, 3 runs (2 to 103 atoms): 12 to 73 s each on one H100."]}